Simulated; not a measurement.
{"formula": "NbOBr2", "space_group": "C2", "property": "pair of antisites", "of": {"defect": "Br and O on each other's sites", "ends_as": "another defect, in which an exchanged atom lies far from the site that it was given", "charge": 0}, "method": {"name": "r²SCAN+rVV10 supercell, relaxed in a fixed cell", "program": "dft", "known_error": "It wasn't checked against measurement; in our tests larger cells changed it by up to 0.52 eV, and may change it by more where the two atoms aren't neighbours or leave their sites."}, "notes": ["Two nearby atoms of unlike elements, from among Br and O, were exchanged in a supercell of 64 atoms that repeats every 10.5 Å, and all atoms were relaxed in the fixed cell.", "Only the neutral defect was calculated, though in a crystal with a gap a charged one may cost less.", "An element's sites are numbered in the order in which the structure lists them."], "caution": "Some of these results are doubtful; see the notes after them.", "structure": {"cell": {"a": 13.946, "b": 3.874, "c": 7.015, "beta": 105.41}, "sites": [["Nb", "4c", 0.0004, 0, 0.2858], ["O", "4c", 0.001, 0.5308, 0.2789], ["Br", "4c", 0.1323, 0.0418, 0.0688], ["Br", "4c", 0.1557, 0.0362, 0.584]], "relaxed_in": "r²SCAN+rVV10", "starting_structure": "a calculated one from the Materials Project"}, "values": {"energy_to_exchange_two_nearby_atoms_eV": 2.89}, "ground_state": {"method": "r²SCAN+rVV10", "program": "dft", "energy_above_hull_meV_per_atom": 0, "magnetic_order": "none"}, "notes_on_the_results": {"notes": ["The cheapest pair is Br2–O (3.23 Å), whose exchange takes 2.89 eV.", "The exchanged Br ends 1.3 Å from the site that it was given, so the energy is that of what the swap turns into, and not of a plain pair of antisites. The distances that shorten by 0.4 Å or more, to under 3.6 Å, are 2 Nb–O from 2.58 to 1.95 Å, 2 Br–Br from 3.87 to 3.41 Å, 1 Br–O from 3.91 to 3.40 Å, 1 Br–O from 4.19 to 3.56 Å and 1 O–O from 3.24 to 2.73 Å. In all, 3 Br and 1 O move by 0.6 to 1.3 Å.", "The crystal's gap in r²SCAN+rVV10 is 1.07 eV, and the swap leaves 2.0 electrons in it, about 0.4 eV above the valence band.", "A learned potential (PET-OMat) gave DFT its first guesses, and found no other low minimum by pushing the atoms around this pair, leaving aside any in which it goes back. Also relaxed: Br2–O (3.26 Å), 0.02 eV higher; Br1–O (3.30 Å) from its first guess, 0.04 eV higher; Br1–O (3.25 Å) from a pushed guess, 0.05 eV higher; Br1–O (3.30 Å) from a pushed guess, 0.21 eV higher; Br1–O (3.25 Å) from its first guess, 0.28 eV higher. The relaxation kept any symmetry that the pair has, which may be all that stops its atoms from going back.", "The remaining notes are on the crystal's structure and ground state.", "At its size, the gap in r²SCAN+rVV10 is typically 20 to 40% too narrow, by our tests, and can be under half the real one."]}, "run_times": {"this_property": ["The learned potential PET-OMat, relaxations of a supercell with an antisite pair (64 atoms, 4 defect positions): 1.9 min on 16 vCPUs (AMD EPYC).", "r²SCAN+rVV10 relaxation in a fixed cell, 9 runs (64 atoms, 9 k-points): from 55 s (8 steps) to 2.5 min (spin-polarised, 13 steps) on 16 vCPUs (AMD EPYC), summing to 14 min.", "r²SCAN+rVV10 single point, 20 runs (64 atoms): from 27 s (12 k-points) to 96 s (9 k-points, spin-polarised) on 16 vCPUs (AMD EPYC), summing to 20 min.", "r²SCAN+rVV10 single point, 2 runs (8 atoms): 12 s (72 k-points) and 13 s (96 k-points) on 4 vCPUs (AMD EPYC).", "Together these used 9.5 vCPU-hours.", "Its runs, timed or not, include those on the perfect crystal."]}}